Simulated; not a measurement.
{"property": "binding energies and charge levels of a defect pair", "host": "monoclinic HfO₂", "formula": "HfO2", "space_group": "P2_1/c", "defect": "C on a site of O next to Y on a site of Hf", "symbol": "C_O–Y_Hf", "method": "The defects' values and the gaps are calculated by DFT, and not measured. The main ones are the hybrid HSE06's, with PBE0's and r²SCAN's beside them where those were obtained. The program is the DFT code, a plane-wave PAW code, at 420 eV, with one mean-value k-point in each supercell. In every functional the cell is held at r²SCAN's lattice, and the host's sites and the distances between them are r²SCAN's. At each charge r²SCAN relaxed many starts in the small cell (sites, bonds made or broken, spins and random moves), and the best of those in the main cell. HSE06 then relaxed the best few at the charges that might be stable, with further starts where a carrier might settle on one atom. PBE0, whose gap is wider, relaxed HSE06's lowest states again. Charged cells have Kumagai and Oba's correction (Phys. Rev. B 89, 195205), by our own code, with the static permittivity. Band edges are the perfect crystal's in the same functional, a hybrid's from a coarse mesh plus r²SCAN's change to a fine one, and they aren't shifted to the measured gap. As a check of the size, r²SCAN's lowest structures were relaxed again in the large cell. There is no spin–orbit coupling, dispersion term or vibrational energy. Each run's spin is collinear and fixed. Open shells with no net spin were tried only on dangling bonds in a covalent crystal, or where some moments had turned over by themselves. Holes on separate anions were mostly tried only with parallel spins, so their net spin is undecided.", "known_error": "Against 60 measured levels of pairs, most of them in Si and none a deep one in an oxide, this method's HSE06 missed by 0.09 eV on average and by at most 0.42, so close levels or spins may be in the wrong order, and 14 of the 60 came out metastable or at or beyond a band's edge. Against 18 measured binding energies HSE06 missed by 0.21 eV on average and by at most 0.74, nearly always binding too strongly. Other functionals' values weren't checked against measurements. Levels in wide-gap oxides and nitrides are probably less sure, since they move with the share of exact exchange. The large cell moved about 95% of r²SCAN's levels and bindings by 0.09 eV or less, though it tends to move a layered host's further. Searching 61 defects again, with three times the random moves, found a lower state in HSE06 for 5 of them, by 0.2 to 0.5 eV, and at 7 of 183 stable charges.", "definitions": "The two parts are nearest neighbours of their kinds of site, except where an atom has left its site and joins them, and an interstitial lies beside its partner or on an atom beside it. A binding energy is the separate parts' energy less the pair's, so it's positive where they attract. At a fixed charge the parts share it in the cheapest way that their counted states allow, which may leave a hole (h⁺) or an electron (e⁻) to the crystal. At a given Fermi level each has its own stable charge, and electrons come and go at that level. A neutral defect is the lowest of its neutral state and its charged ones with their carriers given to the crystal, at the band's edge or self-trapped. Each charge has the lowest sites, shape and spin that were found for it, so a level may join states on unlike sites. Levels are thermodynamic. Stable charges, structures and unlabelled values are HSE06's. A level at or just beyond an edge is of a localised state, and may lie inside the real gap, above all where HSE06's is too narrow. Another functional's values are for the same charges, from its own valence band, and may lie outside its own gap. They're left out where no such state was obtained in it, or its lowest isn't counted. A state isn't counted if a carrier has over 30% of its weight spread on the far half of the atoms, so shallow, hydrogen-like levels are missing, and such a donor or acceptor shows as charged across the gap. Nor is one in which the host breaks down at an extreme charge, by joining its anions with more holes than the parts bring or by further atoms leaving their sites, though most that have a milder charge's shape do count, as do most pairs with v_O at +2. Such states weren't searched in full. A state's energy is its cell's less the perfect cell's, with its electrons exchanged at the valence band's top and no reservoir for its atoms. Its nearest atoms are in Å from its middle. An atom's moment is the spin in its share of the cell, which can be a neighbour's dangling bond's. A small v is a vacancy.", "notes_with_values_in_HSE06_unless_they_name_another_method": ["Some of these results are doubtful; see the notes after them."], "band_gap_eV": {"HSE06": 5.69, "PBE0": 6.45, "r2SCAN": 4.59}, "binding_energies": {"at_fixed_charge": [{"reaction": "C_O(+6) + Y_Hf(-1) → C_O–Y_Hf(+5)", "binding_eV": {"HSE06": 1.55, "PBE0": 1.55, "r2SCAN": 1.5, "r2SCAN_in_the_large_cell": 1.54}}, {"reaction": "C_O(+4) + Y_Hf(-1) → C_O–Y_Hf(+3)", "binding_eV": {"HSE06": 1.07, "PBE0": 1.08, "r2SCAN": 1.1, "r2SCAN_in_the_large_cell": 1.09}}, {"reaction": "C_O(+3) + Y_Hf(-1) → C_O–Y_Hf(+2)", "binding_eV": {"HSE06": 1.08, "PBE0": 1.09, "r2SCAN": 1.05, "r2SCAN_in_the_large_cell": 1.05}}, {"reaction": "C_O(+1) + Y_Hf(-1) → C_O–Y_Hf(0)", "binding_eV": {"HSE06": 0.59, "PBE0": 0.59, "r2SCAN": 0.57, "r2SCAN_in_the_large_cell": 0.58}}, {"reaction": "C_O(-1) + Y_Hf(-1) → C_O–Y_Hf(-2)", "binding_eV": {"HSE06": -0.23, "PBE0": -0.23, "r2SCAN": -0.23, "r2SCAN_in_the_large_cell": -0.23}}, {"reaction": "C_O(-2) + Y_Hf(-1) → C_O–Y_Hf(-3)", "binding_eV": {"HSE06": -0.92, "PBE0": -0.92, "r2SCAN": -0.89, "r2SCAN_in_the_large_cell": -0.91}}], "by_fermi_level_in_HSE06": [{"fermi_level": "the host's own trapped hole's", "reaction": "C_O(+6) + Y_Hf(+1) + 2 e⁻ → C_O–Y_Hf(+5)", "doubt": "Undecided, since in HSE06 it would move by -0.9 eV with the rearranged states that aren't counted.", "binding_eV": {"HSE06": 1.05}}, {"fermi_level": "mid-gap", "reaction": "C_O(+3) + Y_Hf(-1) → C_O–Y_Hf(+2)", "binding_eV": {"HSE06": 1.08}}, {"fermi_level": "the conduction band's bottom", "reaction": "C_O(-2) + Y_Hf(-1) → C_O–Y_Hf(-3)", "binding_eV": {"HSE06": -0.92}}], "between_neutral_defects_in_HSE06": {"binding_eV": {"HSE06": 3.2}, "with_their_carriers_in_the_crystal": []}, "further_apart_in_r2SCAN": {"charge": -3, "about": "Some pairings beyond nearest neighbours, on the nearest pair's kinds of site, each relaxed once at its spin, with no search. A negative energy means that it's bound more strongly.", "pairings": [{"sites_apart_Å": 3.84, "energy_above_the_nearest_pair_eV": {"r2SCAN": -0.57}}, {"sites_apart_Å": 4.02, "energy_above_the_nearest_pair_eV": {"r2SCAN": -0.51}}, {"sites_apart_Å": 4.24, "energy_above_the_nearest_pair_eV": {"r2SCAN": -0.5}}, {"sites_apart_Å": 4.36, "energy_above_the_nearest_pair_eV": {"r2SCAN": -0.54}}, {"sites_apart_Å": 4.45, "energy_above_the_nearest_pair_eV": {"r2SCAN": -0.49}}, {"sites_apart_Å": 4.49, "energy_above_the_nearest_pair_eV": {"r2SCAN": -0.35}}, {"sites_apart_Å": 4.6, "energy_above_the_nearest_pair_eV": {"r2SCAN": -0.51}}, {"sites_apart_Å": 4.92, "energy_above_the_nearest_pair_eV": {"r2SCAN": -0.65}}]}}, "stable_charges_in_HSE06": [5, 3, 2, 0, -2, -3], "charge_transition_levels": [{"transition": "(+5/+3)", "above_valence_band_eV": {"HSE06": 2.3, "PBE0": 2.68, "r2SCAN": 1.46, "r2SCAN_in_the_large_cell": 1.49}, "below_conduction_band_in_HSE06_eV": 3.38}, {"transition": "(+3/+2)", "above_valence_band_eV": {"HSE06": 2.61, "PBE0": 2.99, "r2SCAN": 1.79, "r2SCAN_in_the_large_cell": 1.79}, "below_conduction_band_in_HSE06_eV": 3.08}, {"transition": "(+2/0)", "above_valence_band_eV": {"HSE06": 3.12, "PBE0": 3.5, "r2SCAN": 2.3, "r2SCAN_in_the_large_cell": 2.29}, "below_conduction_band_in_HSE06_eV": 2.57}, {"transition": "(0/-2)", "above_valence_band_eV": {"HSE06": 3.38, "PBE0": 3.77, "r2SCAN": 2.55, "r2SCAN_in_the_large_cell": 2.56}, "below_conduction_band_in_HSE06_eV": 2.31}, {"transition": "(-2/-3)", "above_valence_band_eV": {"HSE06": 3.65, "PBE0": 4.05, "r2SCAN": 2.92, "r2SCAN_in_the_large_cell": 2.96}, "below_conduction_band_in_HSE06_eV": 2.04}], "levels_of_metastable_charges_between": [{"transition": "(+5/+4)", "above_valence_band_eV": {"HSE06": 2.83, "r2SCAN": 2.02}, "below_conduction_band_in_HSE06_eV": 2.85}, {"transition": "(+4/+3)", "above_valence_band_eV": {"HSE06": 1.77, "r2SCAN": 0.9}, "below_conduction_band_in_HSE06_eV": 3.91}, {"transition": "(+2/+1)", "above_valence_band_eV": {"HSE06": 3.28, "r2SCAN": 2.45}, "below_conduction_band_in_HSE06_eV": 2.41}, {"transition": "(+1/0)", "above_valence_band_eV": {"HSE06": 2.95, "r2SCAN": 2.14}, "below_conduction_band_in_HSE06_eV": 2.73}, {"transition": "(0/-1)", "above_valence_band_eV": {"HSE06": 3.41, "PBE0": 3.81, "r2SCAN": 2.68, "r2SCAN_in_the_large_cell": 2.69}, "below_conduction_band_in_HSE06_eV": 2.27}, {"transition": "(-1/-2)", "above_valence_band_eV": {"HSE06": 3.35, "PBE0": 3.73, "r2SCAN": 2.42, "r2SCAN_in_the_large_cell": 2.43}, "below_conduction_band_in_HSE06_eV": 2.34}], "parts_alone": {"C_O": {"stable_charges_in_HSE06": [6, 4, 3, 1, -2], "charge_transition_levels": [{"transition": "(+6/+4)", "above_valence_band_eV": {"HSE06": 2.06, "PBE0": 2.44, "r2SCAN": 1.26, "r2SCAN_in_the_large_cell": 1.26}, "below_conduction_band_in_HSE06_eV": 3.62}, {"transition": "(+4/+3)", "above_valence_band_eV": {"HSE06": 2.62, "PBE0": 3.0, "r2SCAN": 1.74, "r2SCAN_in_the_large_cell": 1.76}, "below_conduction_band_in_HSE06_eV": 3.07}, {"transition": "(+3/+1)", "above_valence_band_eV": {"HSE06": 2.87, "PBE0": 3.25, "r2SCAN": 2.06, "r2SCAN_in_the_large_cell": 2.05}, "below_conduction_band_in_HSE06_eV": 2.82}, {"transition": "(+1/-2)", "above_valence_band_eV": {"HSE06": 2.97, "PBE0": 3.36, "r2SCAN": 2.19, "r2SCAN_in_the_large_cell": 2.2}, "below_conduction_band_in_HSE06_eV": 2.72}], "levels_of_metastable_charges_between": [{"transition": "(+6/+5)", "above_valence_band_eV": {"HSE06": 2.76, "r2SCAN": 1.94}, "below_conduction_band_in_HSE06_eV": 2.93}, {"transition": "(+5/+4)", "above_valence_band_eV": {"HSE06": 1.36, "r2SCAN": 0.58}, "below_conduction_band_in_HSE06_eV": 4.32}, {"transition": "(+3/+2)", "above_valence_band_eV": {"HSE06": 2.95, "PBE0": 3.33, "r2SCAN": 2.12, "r2SCAN_in_the_large_cell": 2.11}, "below_conduction_band_in_HSE06_eV": 2.74}, {"transition": "(+2/+1)", "above_valence_band_eV": {"HSE06": 2.79, "PBE0": 3.17, "r2SCAN": 1.99, "r2SCAN_in_the_large_cell": 1.99}, "below_conduction_band_in_HSE06_eV": 2.9}, {"transition": "(+1/0)", "above_valence_band_eV": {"HSE06": 3.08, "PBE0": 3.48, "r2SCAN": 2.31, "r2SCAN_in_the_large_cell": 2.32}, "below_conduction_band_in_HSE06_eV": 2.61}, {"transition": "(0/-1)", "above_valence_band_eV": {"HSE06": 2.87, "PBE0": 3.24, "r2SCAN": 1.99, "r2SCAN_in_the_large_cell": 2.0}, "below_conduction_band_in_HSE06_eV": 2.82}, {"transition": "(-1/-2)", "above_valence_band_eV": {"HSE06": 2.96, "PBE0": 3.36, "r2SCAN": 2.26, "r2SCAN_in_the_large_cell": 2.28}, "below_conduction_band_in_HSE06_eV": 2.73}]}, "Y_Hf": {"stable_charges_in_HSE06": [1, 0, -1], "charge_transition_levels": [{"transition": "(+1/0)", "above_valence_band_eV": {"HSE06": 0.25, "PBE0": 0.63}, "below_conduction_band_in_HSE06_eV": 5.44}, {"transition": "(0/-1)", "above_valence_band_eV": {"HSE06": 0.47, "PBE0": 0.85}, "below_conduction_band_in_HSE06_eV": 5.22}]}}, "states": [{"method": "HSE06", "charge": 5, "stable_for_fermi_levels_eV": [0.0, 2.3], "net_spin_μB": 0, "structure": "One C lies between the sites, with 3 O at 1.26 to 1.28 Å and 1 Hf at 2.49 Å. One Y lies on a 7-fold site of Hf, with 7 O at 2.11 to 2.70 Å. A 3-fold site of O is empty, 2.42 Å from the C and 4.73 Å from the Y. Those two atoms are 2.85 Å apart. Of the host's other atoms, these have drawn apart: Hf–O from 2.05 to 2.71 Å.", "energy_eV": {"HSE06": 12180.128}, "of_which_Kumagai_Oba_correction_eV": 1.96, "nearest_atoms": ["C 0.40 0.47 -0.49", "Y -0.89 -1.96 -1.21", "O 0.15 -0.21 0.55", "O 0.42 -0.10 -1.63", "O 0.75 1.70 -0.44", "O -1.56 -3.32 -2.68", "O 2.43 1.88 2.46", "O 1.04 -2.76 -0.79", "O -1.98 -3.38 0.05", "Hf 1.24 0.73 3.72", "Hf 1.81 3.23 0.96", "O -2.42 -0.65 -0.09", "O -1.85 -0.66 -2.85", "Hf -1.66 0.41 1.54", "O -0.48 -0.24 3.08", "Hf 2.49 0.87 -1.77", "O 2.78 -0.58 -0.23", "O -0.03 3.91 0.69", "O 0.03 2.26 4.24", "O -1.91 1.88 0.05", "O 2.28 -0.75 2.41"], "next_state_found": {"method": "HSE06", "higher_by_eV": {"HSE06": 0.06}, "net_spin_μB": 0, "structure": "One O lies between the sites, with 1 C at 1.26 Å, 1 Hf at 2.12 Å, 4 O at 2.20 to 2.74 Å and 1 Y at 2.68 Å. One Y lies on a 7-fold site of Hf, with 7 O at 2.15 to 2.68 Å. One C lies between the sites, with 3 O at 1.26 to 1.28 Å and 1 Hf at 2.52 Å. A 3-fold site of O is empty, 1.22 Å from the O, 2.10 Å from the Y and 2.12 Å from the C. A 3-fold site of O is empty, 1.77 Å from the O, 3.90 Å from the Y and 2.34 Å from the C. The two empty sites are 2.83 Å apart."}}, {"method": "HSE06", "charge": 4, "stable_for_fermi_levels_eV": null, "net_spin_μB": 1, "structure": "One C lies between the sites, with 3 O at 1.35 to 1.37 Å, 2 Hf at 2.56 to 2.69 Å and 1 Y at 2.71 Å. One Y lies on a 7-fold site of Hf, with 7 O at 2.13 to 2.64 Å and 1 C at 2.71 Å. A 3-fold site of O is empty, 2.52 Å from the C and 4.69 Å from the Y. Those two atoms are 2.71 Å apart. Its largest moments, in μB, are 0.58 on C, 0.11 on O and 0.10 on O.", "energy_eV": {"HSE06": 12182.961}, "of_which_Kumagai_Oba_correction_eV": 1.191}, {"method": "HSE06", "charge": 3, "stable_for_fermi_levels_eV": [2.3, 2.61], "net_spin_μB": 0, "structure": "One C lies between the sites, with 2 O at 1.28 Å, 1 Hf at 2.26 Å and 1 Y at 2.70 Å. One Y lies on a 7-fold site of Hf, with 6 O at 2.14 to 2.35 Å and 1 C at 2.70 Å. A 3-fold site of O is empty, 1.33 Å from the C and 2.22 Å from the Y. Those two atoms are 2.70 Å apart. Of the host's other atoms, these have drawn apart: Hf–O from 2.14 to 3.08 Å.", "energy_eV": {"HSE06": 12184.736}, "of_which_Kumagai_Oba_correction_eV": 0.578, "nearest_atoms": ["C 0.47 -1.07 0.32", "Y -0.64 0.93 -1.11", "O 0.68 -1.00 -0.93", "O 0.91 -2.01 1.06", "O -1.31 2.32 -2.60", "O 1.28 1.79 -0.72", "O -1.72 2.40 0.12", "Hf -1.38 -1.38 1.59", "O -1.57 -0.33 -2.75", "Hf 2.11 1.32 1.10", "O -2.22 -0.32 -0.02", "O -0.23 -0.66 3.15", "O 0.69 2.59 1.80", "O 3.05 -0.35 -0.11", "O -1.67 -2.84 0.09", "O 1.33 -3.52 -0.99", "Hf 2.54 -1.91 -1.54", "O 2.53 -0.21 2.48"], "next_state_found": {"method": "HSE06", "higher_by_eV": {"HSE06": 0.04}, "net_spin_μB": 0, "structure": "One C lies between the sites, with 2 O at 1.29 Å, 3 Hf at 2.46 to 2.84 Å and 1 Y at 2.67 Å. One Y lies on a 7-fold site of Hf, with 6 O at 2.13 to 2.33 Å and 1 C at 2.67 Å. A 3-fold site of O is empty, 1.21 Å from the C and 2.24 Å from the Y. Those two atoms are 2.67 Å apart. Of the host's other atoms, these have drawn apart: Hf–O from 2.14 to 3.06 Å."}}, {"method": "HSE06", "charge": 2, "stable_for_fermi_levels_eV": [2.61, 3.12], "net_spin_μB": 1, "structure": "One C lies between the sites, with 2 O at 1.36 to 1.41 Å, 2 Hf at 2.29 to 2.51 Å and 1 Y at 2.66 Å. One Y lies on a 7-fold site of Hf, with 6 O at 2.14 to 2.29 Å and 1 C at 2.66 Å. A 3-fold site of O is empty, 1.08 Å from the C and 2.20 Å from the Y. Those two atoms are 2.66 Å apart. Of the host's other atoms, these have drawn apart: Hf–O from 2.14 to 3.15 Å. Its largest moments, in μB, are 0.53 on C, 0.12 on O and 0.10 on Hf.", "energy_eV": {"HSE06": 12187.343}, "of_which_Kumagai_Oba_correction_eV": 0.196, "nearest_atoms": ["C 0.59 -0.86 0.43", "Y -0.69 0.82 -1.17", "O 0.59 -1.06 -0.91", "O 0.79 -2.04 1.19", "O 1.20 1.74 -0.82", "O -1.38 2.24 -2.66", "Hf 1.96 1.17 1.02", "O -1.79 2.31 0.06", "Hf -1.35 -1.49 1.49", "O -1.65 -0.42 -2.82", "O -2.26 -0.43 -0.08", "O 3.04 -0.44 -0.18", "O -0.32 -0.75 3.18", "O 0.60 2.50 1.74", "O 2.51 -0.31 2.44", "Hf 2.40 -1.96 -1.56"], "next_state_found": {"method": "HSE06", "higher_by_eV": {"HSE06": 0.51}, "net_spin_μB": 1, "structure": "One C lies between the sites, with 2 O at 1.33 to 1.45 Å, 2 Hf at 2.16 to 2.64 Å and 1 Y at 2.58 Å. One Y lies on a 7-fold site of Hf, with 6 O at 2.15 to 2.36 Å and 1 C at 2.58 Å. A 3-fold site of O is empty, 1.61 Å from the C and 2.17 Å from the Y. Those two atoms are 2.58 Å apart. Its largest moments, in μB, are 0.59 on C and 0.10 on O."}}, {"method": "HSE06", "charge": 1, "stable_for_fermi_levels_eV": null, "net_spin_μB": 0, "structure": "One C lies 0.95 Å from a 3-fold site of O, with 2 O at 1.47 to 1.52 Å, 2 Hf at 2.22 to 2.35 Å and 1 Y at 2.58 Å. One Y lies on a 7-fold site of Hf, with 6 O at 2.15 to 2.28 Å and 1 C at 2.58 Å. Those two atoms are 2.58 Å apart. Of the host's other atoms, these have drawn apart: Hf–O from 2.14 to 3.13 Å.", "energy_eV": {"HSE06": 12190.622}, "of_which_Kumagai_Oba_correction_eV": 0.008}, {"method": "HSE06", "charge": 0, "stable_for_fermi_levels_eV": [3.12, 3.38], "net_spin_μB": 1, "structure": "One C lies 0.78 Å from a 3-fold site of O, with 1 O at 1.46 Å, 2 Hf at 2.14 to 2.23 Å and 1 Y at 2.83 Å. One Y lies on a 7-fold site of Hf, with 6 O at 2.16 to 2.35 Å and 1 C at 2.83 Å. Those two atoms are 2.83 Å apart. Its largest moments, in μB, are 0.71 on C.", "energy_eV": {"HSE06": 12193.574}, "of_which_Kumagai_Oba_correction_eV": 0, "nearest_atoms": ["C 0.37 -0.34 1.32", "Y -0.37 0.34 -1.32", "O 0.20 -0.84 2.69", "Hf -0.98 -2.00 1.20", "O 1.49 1.37 -0.95", "O 0.83 -1.31 -2.04", "O -1.06 1.83 -2.82", "Hf 2.23 0.80 0.90", "O -2.00 -0.91 -0.32", "O -1.51 1.92 -0.11", "O -1.53 -0.79 -3.03", "O 2.87 -0.74 2.24", "O 0.87 -2.99 1.54", "O 0.99 2.34 1.53", "O -2.37 -0.77 2.30"], "next_state_found": {"method": "HSE06", "higher_by_eV": {"HSE06": 0.15}, "net_spin_μB": 1, "structure": "One C lies between the sites, with 1 O at 1.42 Å, 2 Hf at 2.23 to 2.68 Å and 1 Y at 2.46 Å. One Y lies on a 7-fold site of Hf, with 6 O at 2.16 to 2.33 Å and 1 C at 2.46 Å. A 3-fold site of O is empty, 1.12 Å from the C and 2.01 Å from the Y. Those two atoms are 2.46 Å apart. Its largest moments, in μB, are 0.66 on C and 0.10 on O."}}, {"method": "HSE06", "charge": -1, "stable_for_fermi_levels_eV": null, "net_spin_μB": 0, "structure": "One C lies 0.61 Å from a 4-fold site of O, with 1 O at 1.59 Å, 3 Hf at 2.08 to 2.29 Å and 1 Y at 2.43 Å. One Y lies on a 7-fold site of Hf, with 6 O at 2.18 to 2.36 Å and 1 C at 2.43 Å. Those two atoms are 2.43 Å apart.", "energy_eV": {"HSE06": 12196.986}, "of_which_Kumagai_Oba_correction_eV": 0.166}, {"method": "HSE06", "charge": -2, "stable_for_fermi_levels_eV": [3.38, 3.65], "net_spin_μB": 1, "structure": "One C lies on a 4-fold site of O, with 3 Hf at 2.14 to 2.18 Å, 1 Y at 2.36 Å and 3 O at 2.67 to 2.77 Å. One Y lies on a 7-fold site of Hf, with 6 O at 2.16 to 2.34 Å and 1 C at 2.36 Å. Those two atoms are 2.36 Å apart. Its largest moments, in μB, are 0.71 on C.", "energy_eV": {"HSE06": 12200.335}, "of_which_Kumagai_Oba_correction_eV": 0.515, "nearest_atoms": ["C 0.62 -0.56 0.84", "Y -0.62 0.56 -0.84", "Hf 1.16 1.01 2.18", "O -1.89 -1.04 -0.11", "O -2.46 1.66 -1.20", "Hf -1.06 -1.62 1.73", "Hf 1.57 -2.04 -0.46", "O 0.07 2.15 0.61", "O -1.41 -0.15 -2.86", "O 1.02 -0.64 -1.96", "O 0.54 2.15 -2.10", "O 0.06 -0.59 3.44", "O 0.01 -3.27 0.55", "O 2.91 -0.11 2.47", "O 2.36 -2.75 1.44"], "next_state_found": {"method": "HSE06", "higher_by_eV": {"HSE06": 0.18}, "net_spin_μB": 1, "structure": "One C lies on a 4-fold site of O, with 3 Hf at 2.14 to 2.22 Å, 1 Y at 2.30 Å and 2 O at 2.63 to 2.65 Å. One Y lies on a 7-fold site of Hf, with 6 O at 2.17 to 2.39 Å and 1 C at 2.30 Å. Those two atoms are 2.30 Å apart. Its largest moments, in μB, are 0.71 on C."}}, {"method": "HSE06", "charge": -3, "stable_for_fermi_levels_eV": [3.65, 5.69], "net_spin_μB": 0, "structure": "One Y lies on a 7-fold site of Hf, with 6 O at 2.18 to 2.37 Å and 1 C at 2.27 Å. One C lies on a 4-fold site of O, with 3 Hf at 2.05 to 2.11 Å, 1 Y at 2.27 Å and 2 O at 2.61 to 2.65 Å. Those two atoms are 2.27 Å apart.", "energy_eV": {"HSE06": 12203.984}, "of_which_Kumagai_Oba_correction_eV": 1.03, "nearest_atoms": ["Y 0.56 -0.78 -0.60", "C -0.56 0.78 0.60", "Hf 0.11 2.14 1.98", "Hf -2.02 -0.35 1.53", "Hf -1.60 1.73 -0.98", "O 2.47 0.22 -0.30", "O 1.77 -2.49 -1.35", "O -0.12 0.69 -2.17", "O 1.41 -1.58 1.38", "O -1.07 -2.08 0.46", "O -0.61 -1.94 -2.30", "O -2.96 0.30 -0.31", "O -1.04 3.38 0.35", "O -0.96 0.64 3.31"], "next_state_found": {"method": "HSE06", "higher_by_eV": {"HSE06": 0.04}, "net_spin_μB": 0, "structure": "One C lies on a 4-fold site of O, with 3 Hf at 2.07 to 2.08 Å and 1 Y at 2.30 Å. One Y lies on a 7-fold site of Hf, with 6 O at 2.18 to 2.35 Å and 1 C at 2.30 Å. Those two atoms are 2.30 Å apart."}}], "search": {"charges_tried": [-5, -4, -3, -2, -1, 0, 1, 2, 3, 4, 5, 6, 7], "r2SCAN_relaxations_in_the_small_cell": 776, "r2SCAN_relaxations_in_the_main_cell": 84, "HSE06_relaxations": 41}, "host_crystal": {"lattice": "relaxed in r²SCAN", "primitive_cell_Å": ["5.1140 0.0000 -0.0063", "0.0000 5.1815 0.0000", "-0.8642 0.0000 5.2243"], "atoms_Å": ["Hf 0.8923 0.2168 1.5230", "Hf 3.3574 4.9648 3.6950", "Hf 3.7896 2.8075 1.0828", "Hf 0.4602 2.3740 4.1351", "O -0.1845 3.8465 2.7241", "O 4.4343 1.3350 2.4938", "O 4.0022 1.2557 5.1060", "O 0.2476 3.9258 0.1120", "O 1.6318 0.8613 3.4243", "O 2.6180 4.3202 1.7937", "O 2.1859 3.4521 4.4058", "O 2.0639 1.7294 0.8121"], "static_permittivity_in_r2SCAN_xx_yy_zz": [19.8, 18.3, 15.0], "supercells": {"small": {"atoms": 96, "nearest_image_Å": 10.6}, "main": {"atoms": 144, "nearest_image_Å": 12.4, "matrix": [[-1, 2, -1], [1, 2, 1], [2, -1, -1]], "k_point": [0.23, -0.23, -0.208]}, "large": {"atoms": 288, "nearest_image_Å": 15.9}}}, "notes_on_the_results": {"notes_with_values_in_HSE06_unless_they_name_another_method": ["C_O–Y_Hf(+5) has rearranged so that its parts' sites are 4.52 Å apart, against 2.04 Å for the nearest such sites, so its binding and levels aren't those of a plain pair on nearest sites. One on neighbouring sites was 0.06 eV higher.", "C_O–Y_Hf(+5) fits a point charge poorly, so its correction may be off by 0.2 eV, by a rough estimate.", "C_O(+6) has more of the host's atoms off their sites than at -2, so its further carriers may be held by the rearranged host as much as by the defect.", "C_O(+6) has a charge correction of 3.3 eV, so its energy is less sure.", "C_O(+6) fits a point charge poorly, so its correction may be off by 0.2 eV, by a rough estimate.", "Y_Hf(+1) has a state in which atoms of the host have joined or left their sites to take the further holes, which isn't counted. It would lie under the less positive charges for a Fermi level below 0.79 eV. The state that is given lies 0.87 eV above it.", "Y_Hf(+2) has a state in which atoms of the host have joined or left their sites to take the further holes, which isn't counted. It would lie under the less positive charges for a Fermi level below 0.56 eV.", "In HSE06 the host traps a hole by itself, 0.10 eV from the band's edge, so a further one that a defect holds no more than 0.05 eV deeper isn't counted."]}, "run_times": ["search of many r²SCAN relaxations, four at a time, in the small cell, 16 runs (96 atoms): 1,221 to 4,455 s each on 16 vCPUs (AMD EPYC, Intel Xeon).", "r²SCAN relaxation, in the main cell, 93 runs: 79 to 687 s each on 8 vCPUs (AMD EPYC, Intel Xeon).", "HSE06 band edges, in the primitive cell (12 atoms): 17 s on 32 vCPUs (AMD EPYC).", "r²SCAN band edges, in the primitive cell, 2 runs (12 atoms): 8 to 42 s each on 32 vCPUs (AMD EPYC).", "HSE06 relaxation, in the main cell, 42 runs: 7 to 23 s each on one H100.", "r²SCAN relaxation, in the large cell: 94 s on 32 vCPUs (AMD EPYC).", "r²SCAN relaxation, in the large cell, 7 runs: 7 to 14 s each on one H100.", "PBE0 relaxation, in the main cell, 8 runs: 6 to 13 s each on one H100.", "PBE0 band edges, in the primitive cell (12 atoms): 15 s on 32 vCPUs (AMD EPYC)."]}